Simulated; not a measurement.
{"formula": "PdSnS", "space_group": "Pca2_1", "property": "second-order optical susceptibility", "method": {"name": "r²SCAN perturbation theory to third order, for the electrons at low frequency with the ions held", "program": "The DFT code, with our own scripts for the figures over directions", "known_error": "The error of these figures isn't known, since our tests against measurement counted no such run."}, "notes": ["The response has local fields but no excitons, and keeps r²SCAN's own gap, which is about 0.3 eV on its k-mesh, though a mesh can miss the band edges.", "Where a cation has a lone pair, as Pb, Bi and Sn can, r²SCAN can greatly overstate the polar distortion, as it did in PbTiO₃ and Sn₂P₂S₆.", "The values leave out spin–orbit coupling."], "caution": "Some of these results are doubtful; see the notes after them.", "structure": {"cell": {"a": 6.181, "b": 6.186, "c": 6.15}, "sites": [["Pd", "4a", 0.0062, 0.2346, 0], ["Sn", "4a", 0.1128, 0.6354, 0.1096], ["S", "4a", 0.1228, 0.1299, 0.3764]], "relaxed_in": "r²SCAN", "starting_structure": "a calculated one from the Open Quantum Materials Database"}, "values": {"powder_d_pm_per_V": null, "largest_d_with_pump_and_harmonic_polarised_alike_pm_per_V": null}, "ground_state": {"method": "r²SCAN", "program": "dft", "energy_above_hull_meV_per_atom": 0, "magnetic_order": "none"}, "notes_on_the_results": {"notes": ["This run failed a check, so its figures are only in these notes, as calculated, and aren't given as values. In r²SCAN the gap is only 0.18 eV, under our limit of 0.3 eV, below which a response of third order may be far off. In r²SCAN the least direct gap is only 0.42 eV, under our limit of 0.7 eV, below which a response of third order depends strongly on the gap, and may not be converged.", "d = χ⁽²⁾/2 in pm/V, with x, y and z along a, b and c: d₃₃ = +320, d₃₂ = −111, d₃₁ = −30.6, and symmetry gives the rest.", "Kurtz and Perry's root mean square over orientations, as for a powder, is 138 pm/V. With the pump and its harmonic polarised alike, d reaches 320 pm/V, along c.", "The electrons' refractive index at low frequency is 4.943 for light polarised along a, 4.670 along b and 4.889 along c. Miller's ratio, the powder's d over the cube of the mean susceptibility of 22.4, is 0.012 pm/V. The run bounds its own numerical error at 1.31 pm/V in an entry of d.", "The remaining notes are on the crystal's structure and ground state.", "In r²SCAN, a gap as narrow as this crystal's is often half the real one, or less."]}, "run_times": {"this_property": ["r²SCAN DFPT Raman tensors and χ⁽²⁾ with their ground state (12 atoms, 4×4×4 k-mesh, 7×7×7 k-mesh for the density and further k-points of its own for the field's response): 61 min on 16 vCPUs (Intel Xeon)."]}}